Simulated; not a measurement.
{"formula": "Cu2HgGeSeS3", "space_group": "Cm", "property": "point defect", "of": {"defect": "Se vacancy"}, "method": {"name": "HSE06 supercell at one k-point, with the atoms held where r²SCAN left them after a search in PBEsol, and corrected for its size", "program": "VASP 6.6.1, with our DFT code for the band gap and the permittivities, and pydefect 0.10.1 for the correction", "known_error": "Seven anion vacancies' levels were 0.5 eV from measured ones on average."}, "notes": ["Charges from +2 to −2 were calculated, in a supercell of 48 atoms whose images lie 10.3 Å apart. There, at one mean-value k-point, away from Γ, VASP relaxed 15 defect structures with PBEsol, and then, with r²SCAN, the best at each charge that the defect held. A relaxation stops, often at its first step in the second functional, once it is predicted to gain under 4 meV more in the first or 8 meV in the second, and that gain is counted. One that runs out of steps may have up to 50 meV left. The size correction (after Kumagai and Oba) uses a static permittivity of 12.9 to 16.3 by axis, from our DFT code's perturbation theory with r²SCAN. That functional gives this crystal a direct gap of only 0.24 eV, so the permittivity is a rough one, from a coarse k-mesh that avoids the points of high symmetry.", "VASP then ran HSE06 on three of the defect's structures and on the perfect cell, with the atoms held. Those are the states that were stable in r²SCAN or might become so, and the hybrid hasn't tested any other charge. The valence-band top is the perfect cell's highest level, moved by r²SCAN's step from its k-point to the true top, and the gap of 0.9 eV is HSE06's by our DFT code. These values leave out spin–orbit coupling, which hardly changes the ground state's gap.", "Only the nearest neighbours are listed, so longer bonds may be left out.", "The remaining notes are on the crystal's structure and ground state.", "r²SCAN puts Cu's and Ag's filled d levels too high, so such a compound's gap is typically 0.6 to 1.1 eV too narrow, and can close."], "values": {"host_band_gap_eV": 0.94, "stable_charges": [0], "transition_levels": []}, "structure": {"cell": {"a": 7.894, "b": 7.877, "c": 6.596, "beta": 126.21}, "sites": [["Cu", "4b", 0, 0.2351, 0], ["Hg", "2a", 0.4911, 0, 0.4839], ["Ge", "2a", 0.9815, 0, 0.4806], ["Se", "2a", 0.3548, 0, 0.7649], ["S", "2a", 0.8938, 0, 0.7505], ["S", "4b", 0.3546, 0.2751, 0.2156]], "relaxed_in": "r²SCAN", "starting_structure": "a calculated one from the Open Quantum Materials Database"}, "ground_state": {"method": "r²SCAN", "program": "our DFT code", "energy_above_hull_meV_per_atom": 24, "magnetic_order": "none"}, "notes_on_the_results": {"notes": ["The defect is neutral at every Fermi level, with no level found in the gap. No positive state was found to be stable in the gap. No negative state was found to be stable in the gap (though the crossing (0/−1) lies only 0.03 eV inside the conduction band).", "Counting from the valence-band top, the study from r²SCAN's energies, in the same gap, has (0/−2) at 0.91 eV.", "At a charge of 0, one Hg atom nearby moves 1.1 Å towards the site, and then has 1 Ge at 2.68 Å and 3 S at 2.78 to 3.17 Å."]}, "run_times": {"this_property": ["Our DFT code, r²SCAN single point (8 atoms, 60 k-points): 10 s on 4 vCPUs (AMD EPYC).", "Our DFT code, HSE06 single point with band energies, 2 runs (8 atoms, 100 k-points): 84 s (bands at 3 k-points) and 1.8 min (bands at 5 k-points) on 16 vCPUs (AMD EPYC).", "Our DFT code, HSE06 single point (8 atoms, 100 k-points): 56 s on 16 vCPUs (AMD EPYC).", "Our DFT code, r²SCAN single point with band energies (8 atoms, 128 k-points, bands at 4 k-points): 15 s on 4 vCPUs (AMD EPYC).", "Our DFT code, r²SCAN DFPT permittivity and Born charges with their ground state (8 atoms, 60 k-points): 2.8 min on 16 vCPUs (AMD EPYC).", "Our DFT code, r²SCAN DFPT Γ-point phonons with their ground state (8 atoms, 60 k-points): 13 min on 16 vCPUs (AMD EPYC).", "pydefect, finite-size charge corrections, 16 runs: 2 to 3 s each on 4 vCPUs (AMD EPYC), summing to 33 s.", "Its runs, timed or not, include those on the perfect crystal, and the semilocal search for the defect's structures."]}}